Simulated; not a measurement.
{"step": "Ti(CH3CH(CH3)O)4* → Ti(CH3CH(CH3)O)3(CH3C(CH3)O)* + H*", "face": "C54-TiSi₂(131)", "about": "Part of a network of reactions for the thermal atomic layer deposition of TiSi2 on itself. The slab was cut from the crystal at rev-vdW-DF2's lattice (a = 4.805, b = 8.267, c = 8.541 Å), and is 7.5 Å thick, with its lowest 50% of atoms held and Si and Ti outermost. In rev-vdW-DF2 its surface energy is 10% above that of the lowest face that was tried, (111), at chemical potentials midway between those of the film's equilibria with its two neighbouring solids. In rev-vdW-DF2's tests of this slab with Cl, CO and an adatom, a finer k-mesh than the energies' moved an energy of adsorption by up to 0.01 eV (0.8%), a wider cell (where the site was the same) by 0.008 eV (0.5%), and more held layers by 0.01 eV (0.7%), where the percentages are of those energies' mean size. By rev-vdW-DF2's static energies this ending would take up more Si even at the film's Si-poor limit, so a lone fragment here binds to a face that would probably be partly covered. The film is taken to be this form of the crystal, though it may grow in another, or be amorphous.", "method": "Plane-wave PAW DFT in our DFT code. rev-vdW-DF2 made the structures and vibrations, from starts that learned potentials proposed, and r²SCAN+rVV10, optB88-vdW and RPBE are single points on those structures. optB88-vdW is close kin to rev-vdW-DF2, so their agreement shows little, and RPBE has no dispersion, so it binds large fragments too weakly. A star marks what is adsorbed. Each fragment is alone in its cell on a clean face, where a film that grows is crowded and rough. Energies are electronic, with no zero-point energy unless they say so. The slab is Ti40Si80, with its lowest 60 atoms held, in a cell of 1.84 nm² by 27.5 Å, with a dipole correction. Its k-mesh is 2×2 shifted for structures and 3×3 for energies, which are extrapolated from a Gaussian smearing of 0.2 eV. Each energy had a search for lower electronic states. rev-vdW-DF2's also tested for a magnet, and the other methods have spin only where it found one. Wavenumbers are with the slab held still, so by the reduced mass the stretch of a bond to one of its atoms is too low, by up to about half where that atom is much the lighter. Reactants and products are each at their lowest found, and apart, from runs that aren't among those timed here. For a metal complex that any cycle doses, a whole silane, H2, O2, O3 and N2O, that is only among the forms in which it lands from the gas. Free molecules and solids were relaxed in rev-vdW-DF2 too, in cells and meshes of their own, and each method has one cutoff for them and the slab. Atoms count as bonded within 1.22 times the sum of their covalent radii plus 0.1 Å, and hollows of different stacking aren't told apart.", "search": "The learned potential PET-MAD began 18 scans and 40 guesses with the bonds half made, and refined the lowest, which it also tried at 24 other places. Another learned potential climbed from 32 copies of the lowest tops. DFT tried 3 of the lowest paths, and a lower one may exist. Moves between sites and conformers are taken to be faster than the step. One calculator jumped between all these structures, which is the likely cause of any warning on its trajectory's energy.", "known_errors": ["Against 15 barriers of small molecules on Ru, Rh, Ir and NiAl, derived from measurements (three are those of functionals that match molecular beams, one of them RPBE), the mean absolute error was 0.41 eV (46% of the mean size) in rev-vdW-DF2, 0.50 (55%) in r²SCAN+rVV10, 0.35 (39%) in optB88-vdW and 0.16 (18%) in RPBE. On average rev-vdW-DF2 put the 7 from the gas 0.56 eV (77%) too low, the 5 splittings on the surface 0.29 eV (31%) too low and the 3 recombinations 0.28 eV (22%) too high. In rev-vdW-DF2, 29 differences between them of over 0.2 eV (0.87 on average) were 58% off, and 86% had the right sign. So rev-vdW-DF2 missed our pass mark (0.2 eV and 25%, with differences under 50% off and 85% right in sign). RPBE met it. Trends between faces are barely tested. No measured case had a halogen, a precursor or a large ligand, or was on Mo or a silicide.", "In all 26 whole reactions that were checked against tabulated enthalpies (of metal halides, carbonyls and RuO₄), all four methods put the way from the gaseous precursor to the film too far uphill, by a mean 1.6 to 1.9 eV a molecule (47% to 57% of the mean size). Their spread doesn't show this error, and how it's shared among the steps is unknown.", "A random 162 steps were searched again on PET-MAD alone, about three times as hard and from another seed. In rev-vdW-DF2 its top was over 0.1 eV lower (about 14% of a typical barrier) in 24, and that much higher in 11. Only 10 of the lower ones were converged saddles that lead to the products, and those were at most 0.5 eV lower.", "As a test of the program alone, VASP made r²SCAN+rVV10 single points on the same structures for 1099 steps of smaller fragments without spin. Its barriers differed from our DFT code's by a mean 0.004 eV (0.6% of their mean size), and by at most 0.03."], "outcome": "The top is a saddle that was converged on DFT's forces, with a negative curvature along its mode. DFT relaxations from its two sides gave the structures before and after it. Those could stop at 0.05 eV/Å, so either may be a shelf and no true minimum.", "top_above_the_reactants_eV": {"rev-vdW-DF2": 1.24, "r²SCAN+rVV10": 1.29, "optB88-vdW": 1.32, "RPBE": 1.54, "range": "0.30 eV, 22% of their mean size (0.08 eV without RPBE)"}, "top_above_the_free_molecule_eV": {"rev-vdW-DF2": -2.49, "r²SCAN+rVV10": -2.71, "optB88-vdW": -2.69, "RPBE": 0.49, "range": "3.20 eV, 153% of their mean size (0.22 eV without RPBE)", "signs": "differ, but only by RPBE's"}, "reaction_energy_eV": {"rev-vdW-DF2": 0.19, "r²SCAN+rVV10": 0.24, "optB88-vdW": 0.26, "RPBE": 0.86, "range": "0.67 eV, 173% of their mean size (0.07 eV without RPBE)", "signs": "agree"}, "rates": {"about": "By transition-state theory, at kT/h over the highest in free energy of the top and the two sides, with no tunnelling, diffusion or count of equivalent paths. Where two fragments meet, a constant is per site, and is to be multiplied by both coverages. The adsorbate's atoms vibrate harmonically on a rigid slab, with imaginary modes and those under 50 cm⁻¹ raised to that, which understates the entropy of what is loosely bound.", "°C": [200, 300, 400], "forward": {"rev-vdW-DF2_zero_point_change_to_the_top_eV": -0.2, "rev-vdW-DF2_prefactor_over_the_top_at_300_°C_per_s": "2.2e+12", "log10_rate_constant_per_s": {"rev-vdW-DF2": [1.1, 3.1, 4.6], "r²SCAN+rVV10": [0.6, 2.8, 4.2], "optB88-vdW": [0.3, 2.5, 4.0], "RPBE": [-2.1, 0.5, 2.4], "range": [3.2, 2.6, 2.2], "range_without_RPBE": [0.8, 0.6, 0.6]}}, "backward": {"rev-vdW-DF2_zero_point_change_to_the_top_eV": -0.05, "rev-vdW-DF2_prefactor_over_the_top_at_300_°C_per_s": "1.1e+14", "log10_rate_constant_per_s": {"rev-vdW-DF2": [3.2, 5.2, 6.6], "r²SCAN+rVV10": [3.2, 5.2, 6.6], "optB88-vdW": [3.1, 5.1, 6.5], "RPBE": [7.2, 8.4, 9.3], "range": [4.1, 3.3, 2.8], "range_without_RPBE": [0.1, 0.1, 0.1]}}, "from_the_gas": {"about": "Of an ideal gas that is trapped at every collision, and then either leaves or takes this step, on 15 sites a nm².", "collisions_per_site_and_s_at_10_Pa": [4800.0, 4400.0, 4000.0], "log10_chance_per_collision": {"rev-vdW-DF2": [0.0, 0.0, 0.0], "r²SCAN+rVV10": [0.0, 0.0, 0.0], "optB88-vdW": [0.0, 0.0, 0.0], "RPBE": [-13.1, -12.3, -11.7], "range": [13.1, 12.3, 11.7], "range_without_RPBE": [0.0, 0.0, 0.0]}}}, "in_rev-vdW-DF2": {"apart": {"Ti(CH3CH(CH3)O)4*": "Ti to 1 Si and 2 Ti; O to 1 Ti (×2)", "Ti(CH3CH(CH3)O)3(CH3C(CH3)O)*": "Ti to 2 Si and 3 Ti; O to 1 Ti (×2); C to 1 Si; O to 2 Ti", "H*": "H to 2 Ti"}, "along_the_path": {"before": {"eV_against_the_top_on_the_structures_mesh": -1.11, "parting_C6–H7_Å": 1.11, "bonded": "Ti to 1 Si and 2 Ti; O to 1 Ti (×2)"}, "top": {"eV_against_the_top_on_the_structures_mesh": 0.0, "parting_C6–H7_Å": 1.8, "bonded": "Ti to 3 Si and 2 Ti; H to 1 Si and 1 Ti; O to 1 Ti (×2)"}, "after": {"eV_against_the_top_on_the_structures_mesh": -0.45, "parting_C6–H7_Å": 3.33, "bonded": "Ti to 3 Si and 2 Ti; H to 1 Si and 1 Ti; O to 1 Ti (×2)"}}, "at_the_top": {"bonds_to_the_slab_Å": {"Ti1–Si(s)": [2.71, 2.86, 3.14], "Ti1–Ti(s)": [3.06, 3.08], "H7–Si(s)": [1.79], "H7–Ti(s)": [2.03], "O23–Ti(s)": [1.93], "O34–Ti(s)": [1.94]}, "own_bonds_Å": {"C2–C6": 1.51, "C6–C8": 1.5, "Ti1–O12": 2.03, "C6–O12": 1.28, "C13–C17": 1.52, "C17–C19": 1.52, "Ti1–O23": 2.14, "C17–O23": 1.45, "C24–C28": 1.52, "C28–C30": 1.52, "Ti1–O34": 2.1, "C28–O34": 1.45, "C35–C39": 1.52, "C39–C41": 1.53, "Ti1–O45": 1.8, "C39–O45": 1.42}, "bader_charge_e": -0.6, "bader_charges_e": {"Ti1": 1.86, "C2": 0.01, "C6": 0.79, "C8": 0.01, "O12": -1.19, "C13": 0.01, "C17": 0.48, "C19": 0.01, "O23": -1.15, "C24": 0.01, "C28": 0.49, "C30": 0.02, "O34": -1.14, "C35": 0.02, "C39": 0.53, "C41": 0.03, "O45": -1.08}, "work_function_eV": {"clean": 4.37, "with_it": 3.5}, "d_band_centre_of_the_bonded_atoms_when_clean_eV": 1.04, "largest_move_of_a_slab_atom_Å": 0.23, "wavenumbers_cm-1": "450i 37 46 56 61 61 84 88 93 103 108 118 126 136 141 148 149 155 179 181 184 189 195 213 215 221 229 237 243 268 275 279 287 314 364 378 404 413 424 431 436 442 459 470 498 510 561 630 772 814 820 826 842 868 895 896 899 900 901 910 911 915 915 945 982 1040 1087 1090 1106 1107 1110 1114 1119 1144 1147 1148 1206 1299 1300 1314 1317 1320 1324 1330 1335 1341 1342 1343 1358 1360 1361 1378 1396 1404 1418 1421 1424 1425 1426 1429 1430 1434 1438 1439 1449 1450 1455 1457 2888 2908 2913 2915 2915 2931 2931 2937 2937 2938 2948 2992 2993 2995 3000 3002 3004 3008 3010 3014 3026 3032 3032 3036 3047 3048 3092", "structure_Å": "Ti1 0.00 0.00 1.88; C2 3.81 -1.66 3.18; H3 3.68 -1.80 4.27; H4 4.88 -1.57 2.96; H5 3.40 -2.54 2.66; C6 3.07 -0.40 2.78; H7 3.48 -0.60 1.03; C8 3.76 0.90 3.09; H9 3.73 1.03 4.19; H10 4.82 0.88 2.78; H11 3.25 1.73 2.61; O12 1.80 -0.45 2.71; C13 1.64 3.94 3.23; H14 1.53 4.60 2.36; H15 2.66 3.54 3.24; H16 1.50 4.54 4.14; C17 0.58 2.84 3.19; H18 0.70 2.16 4.05; C19 -0.82 3.46 3.20; H20 -1.59 2.69 3.05; H21 -1.00 3.96 4.17; H22 -0.91 4.21 2.41; O23 0.74 2.01 2.01; C24 -1.68 -3.32 3.35; H25 -1.86 -3.66 4.38; H26 -2.40 -2.52 3.11; H27 -1.88 -4.16 2.67; C28 -0.24 -2.83 3.20; H29 0.00 -2.12 4.00; C30 0.73 -4.00 3.25; H31 0.64 -4.52 4.22; H32 1.77 -3.67 3.14; H33 0.51 -4.72 2.45; O34 -0.10 -2.10 1.96; C35 -3.49 0.49 3.83; H36 -3.49 1.55 3.55; H37 -3.80 -0.09 2.94; H38 -4.23 0.33 4.62; C39 -2.11 0.04 4.30; H40 -2.16 -1.03 4.56; C41 -1.63 0.80 5.53; H42 -2.30 0.60 6.38; H43 -0.61 0.47 5.81; H44 -1.61 1.89 5.35; O45 -1.16 0.17 3.25; Si(s) 1.09 -0.17 -0.59; Si(s) -1.72 -1.01 -0.54; Si(s) -1.68 1.39 0.03; Ti(s) 1.03 2.28 0.12; Ti(s) 0.24 -2.50 0.09; Ti(s) 3.72 0.54 -0.63; Si(s) 2.84 -1.81 -0.12"}}, "notes": ["Whatever has over nine atoms other than H is in a wider cell than the rest. Each energy is taken against its own cell's clean slab."], "run_times": ["a search for a fragment's poses with the learned potential PET-MAD (165 atoms): 5,538 s on 16 vCPUs (Intel Xeon).", "a search for a step's saddles with the learned potential PET-MAD (165 atoms): 2,049 s on 16 vCPUs (Intel Xeon).", "rev-vdW-DF2 search for a saddle and its ends in our DFT code, with the learned potential PET-MAD choosing the steps (165 atoms): 4,318 s on 16 vCPUs (AMD EPYC).", "rev-vdW-DF2 relaxation of a slab in our DFT code (120 atoms): 102 s on 16 vCPUs (AMD EPYC).", "rev-vdW-DF2 single point on a slab in our DFT code, with a search for lower electronic states, 3 runs (120 to 165 atoms): 76 to 806 s each on 16 vCPUs (AMD EPYC, Intel Xeon).", "r²SCAN+rVV10 single point on a slab in our DFT code, with a search for lower electronic states, 2 runs (120 to 165 atoms): 217 to 662 s each on 16 vCPUs (AMD EPYC, Intel Xeon).", "optB88-vdW single point on a slab in our DFT code, with a search for lower electronic states, 2 runs (120 to 165 atoms): 125 to 159 s each on 16 vCPUs (AMD EPYC, Intel Xeon).", "RPBE single point on a slab in our DFT code, with a search for lower electronic states, 2 runs (120 to 165 atoms): 94 to 221 s each on 16 vCPUs (AMD EPYC, Intel Xeon).", "searches for saddles and their ends with a learned potential, and not DFT (165 atoms): 22 s on one shared H100.", "rev-vdW-DF2 force constants of an adsorbate by finite differences in our DFT code, 8 runs (165 atoms): 795 to 2,040 s each on 16 vCPUs (AMD EPYC, Intel Xeon)."]}